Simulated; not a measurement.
{"formula": "Ba2ReF8", "space_group": "C2/m", "property": "a calculation that gave no result", "of": {"calculation": "magnetocrystalline anisotropy", "settings": {"functional": "r2SCAN", "self-consistent": false}}, "method": {"name": "magnetocrystalline anisotropy, for the crystal as relaxed in r²SCAN", "program": "dft"}, "notes": ["The remaining notes are on the crystal's structure and ground state.", "With spin–orbit coupling a gap in r²SCAN is usually too narrow, so it needn't be nearer the real one than the gap without.", "The magnetic orders were compared without spin–orbit coupling, which is strong on Re, and can change which is lowest.", "r²SCAN can choose the wrong magnetic order, or give one to a crystal that really has none."], "caution": "The crystal's structure or ground state is in some doubt; see the notes after the results.", "structure": {"cell": {"a": 10.742, "b": 8.02, "c": 4.936, "beta": 109.29}, "sites": [["Ba", "4i", 0.3359, 0, 0.6398], ["Re", "2a", 0, 0, 0], ["F", "4i", 0.1135, 0, 0.7647], ["F", "4i", 0.4116, 0, 0.1927], ["F", "8j", 0.1198, 0.1691, 0.2419]], "relaxed_in": "r²SCAN", "starting_structure": "a calculated one from the Alexandria database"}, "ground_state": {"method": "r²SCAN", "program": "dft", "energy_above_hull_meV_per_atom": 43, "magnetic_order": "antiferromagnetic"}, "notes_on_the_results": {"notes": ["The anisotropy is not settled, since second variation couldn't be solved, and self-consistent runs alone aren't made for an order of so low a symmetry. The finest k-mesh has 36 points, with a smearing of 0.05 eV.", "The remaining notes are on the crystal's structure and ground state.", "Without a U, the gap in r²SCAN of a compound with moments on an open d shell can be several times too narrow."]}, "run_times": {"this_calculation": ["r²SCAN single point with force-theorem magnetic anisotropy, stopped by an error (22 atoms, 36 k-points, spin-polarised): 33 s on 16 vCPUs (Intel Xeon).", "r²SCAN single point (22 atoms, 36 k-points, spin-polarised): 15 s on 16 vCPUs (Intel Xeon).", "pymatgen, Ewald sums of magnetic dipoles: 1 s on 4 vCPUs (AMD EPYC).", "Together these used 13 vCPU-minutes."]}}